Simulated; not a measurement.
{"formula": "MgNiSb", "space_group": "F-43m", "property": "surface energy and work function", "of": {"face": "(1 1 1)", "terminations": ["Sb, with Ni at 0.87 Å beneath it as cut", "Mg, with Ni at 0.87 Å beneath it as cut"]}, "method": {"name": "r²SCAN on a slab", "program": "dft", "known_error": "In our r²SCAN tests, work functions were 0.2 eV too low on average and up to 0.7 (37 faces of 16 crystals), and five elements' mean surface energies within 21% of measurement; compounds' are untested."}, "notes": ["The slab has no spin, so any moment that Ni would take up at the face is left out.", "The surface stress is rough: in our test on one face of a metal, it went from 0.8 to 1.9 N/m with the mesh and the thickness.", "The cut breaks 19.0 Mg–Sb (3.02 Å), 6.3 Mg–Ni (2.61 Å) and 6.3 Ni–Sb (2.61 Å) bonds per nm², for the two new faces together.", "The slab's two sides differ, so its energy and stress are their means, and any pair of numbers is in the order of the terminations.", "The slab is bare and stoichiometric. A learned potential (PET-OMat) chose its cut and starting positions, from which r²SCAN relaxed it, with its middle held. A reconstruction may have been missed, and no other thickness was tried.", "The values leave out spin–orbit coupling."], "structure": {"cell": {"a": 6.033}, "sites": [["Mg", "4a", 0, 0, 0], ["Ni", "4c", 0.25, 0.25, 0.25], ["Sb", "4b", 0.5, 0.5, 0.5]], "relaxed_in": "r²SCAN", "starting_structure": "a calculated one from the Materials Project", "slab": {"atoms": 12, "thickness_A": 13.9, "surface_cell": {"a": 4.27, "b": 4.27, "gamma": 120.0}}}, "values": {"mean_surface_energy_J_per_m2": 1.09, "work_function_eV": [4.82, 2.92], "mean_tensile_surface_stress_averaged_over_directions_N_per_m": -0.2, "outer_atoms_move_out_from_slab_middle_A": [{"Sb": -0.16}, {"Mg": -0.14}]}, "ground_state": {"method": "r²SCAN", "program": "dft", "energy_above_hull_meV_per_atom": 0, "magnetic_order": "none"}, "run_times": {"this_property": ["The learned potential PET-OMat, first guess at the structure, which DFT may not use (3 atoms): 7 s on 4 vCPUs (Intel Xeon).", "The learned potential PET-OMat, screening and relaxations of candidate slabs, 3 runs (at most 112 atoms): from 18 s (1 face) to 92 s (7 faces) on 16 vCPUs, summing to 2.1 min.", "r²SCAN relaxation in a fixed cell (21 atoms, 54 k-points, cell with vacuum, 4 steps): 4 s on one H100 GPU.", "r²SCAN relaxation in a fixed cell, 3 runs (cell with vacuum, 4 steps): from 10 s (12 atoms, 81 k-points) to 48 s (30 atoms, 36 k-points) on 16 vCPUs (AMD EPYC), summing to 76 s.", "r²SCAN single point, 6 runs: from 20 s (3 atoms, 3,211 k-points) to 2.1 min (21 atoms, 117 k-points, cell with vacuum) on 4 vCPUs, summing to 5.4 min.", "r²SCAN single point, 2 runs (cell with vacuum): 21 s (15 atoms, 169 k-points) and 45 s (30 atoms, 81 k-points) on 16 vCPUs (AMD EPYC).", "Together these used 94 vCPU-minutes and 4 s of an H100.", "These runs were for 4 cuts of its faces together."]}}